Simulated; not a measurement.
{"formula": "AuSbO4", "space_group": "C2/c", "property": "Mössbauer parameters", "of": {"nucleus": "197Au"}, "method": {"name": "r²SCAN", "program": "dft", "known_error": "Those of linear gold(I) were 11 to 38% too small, and those of square-planar gold(III) up to 1.9 mm/s off, most of all where the measured one is near zero."}, "notes": ["Spin–orbit coupling is left out, which can move the gradients at and beside Au and Sb. In our tests it moved some heavy elements' by next to nothing, and Bi's in Bi₂Se₃ by over half.", "The remaining notes are on the crystal's structure and ground state.", "In our tests on compounds of Rh, Ir, Pd, Pt or Au with oxygen or a halogen, the gap in r²SCAN was typically 30 to 50% narrower than HSE06's, which may itself be too wide."], "caution": "The crystal's structure or ground state is in some doubt; see the notes after the results.", "structure": {"cell": {"a": 8.678, "b": 7.052, "c": 6.515, "beta": 93.8}, "sites": [["Au", "4c", 0.25, 0.25, 0], ["Sb", "4e", 0, 0.5138, 0.25], ["O", "8f", 0.0272, 0.3163, 0.0291], ["O", "8f", 0.2172, 0.4324, 0.7689]], "relaxed_in": "r²SCAN", "starting_structure": "a guess, made by putting other elements into another crystal's structure, and relaxing or resizing it with learned potentials"}, "values": {"sites": {"Au": {"isomer_shift_mm_per_s": null, "quadrupole_splitting_mm_per_s": 1.56, "Vzz_1e21_V_per_m2": 14.5, "asymmetry": 0.32, "Vzz_axis": "at 73° to its shortest bond (to O)"}}}, "ground_state": {"method": "r²SCAN", "program": "dft", "energy_above_hull_meV_per_atom": 88, "magnetic_order": "none"}, "notes_on_the_results": {"notes": ["The parameters are for atoms at rest. Velocities are for the γ ray of 77.3 keV. The splitting has the sign of eQVzz, for the ground level's tabulated quadrupole moment Q of +547 mb (Stone, IAEA, INDC(NDS)-0833, 2021).", "At Au the isomer shift comes out as +0.55 mm/s.", "By Löwdin's projections in the DFT code, Au's d orbitals hold 8.97 electrons, and dxy + dx²−y² − (dxz + dyz)/2 − dz² is +0.33, with z along the axis of Vzz. These counts move charge from anions to cations, so they compare only between sites with like neighbours, and to about 0.03 electron. A positive imbalance makes Vzz more positive, but uneven p orbitals, which aren't counted, often outweigh it.", "The isomer shift is against a source in Pt, from the density at the nucleus by a straight line that is fitted to the measured shifts of 12 sites. It misses those by nearly a fifth of their range, so the shift isn't given as a value.", "The remaining notes are on the crystal's structure and ground state.", "Another structure of this formula, one from Alexandria in space group Cmmm, lies 45 meV per atom below the crystal."]}, "run_times": {"this_property": ["r²SCAN single point with electric field gradients (12 atoms, 192 k-points): 11 s on 4 vCPUs (Intel Xeon).", "r²SCAN single point (12 atoms, 192 k-points): 38 s on 4 vCPUs (Intel Xeon).", "Together these used 3.3 vCPU-minutes."]}}